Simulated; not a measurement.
{"fragment": "CH3", "formula": "CH3", "covered_by": "Al*, 13 in the cell, or 14.3 a nm²", "face": "CoAl(110)", "about": "Part of a network of reactions for the thermal atomic layer deposition of CoAl on itself. The slab was cut from the crystal at rev-vdW-DF2's lattice (a = 2.839 Å), and is 6.2 Å thick, with its lowest 50% of atoms held and Al and Co outermost. It's the face that NiAl and RhAl have lowest in rev-vdW-DF2, and its surface energy is 5% above that of CoAl's own lowest, (210), at the middle of the film's range of chemical potentials. In rev-vdW-DF2's tests of this slab with Cl, CO and an adatom, a finer k-mesh than the energies' moved an energy of adsorption by up to 0.02 eV (0.8%), a wider cell (where the site was the same) by 0.006 eV (0.3%), and more held layers by 0.04 eV (1.9%), where the percentages are of those energies' mean size. The clean slab has no moment in rev-vdW-DF2, but r²SCAN+rVV10 has a magnetic state that is 41 meV an atom lower, which isn't used.", "method": "Plane-wave PAW DFT in our DFT code. rev-vdW-DF2 made the structures and vibrations, from starts that learned potentials proposed, and r²SCAN+rVV10, optB88-vdW and RPBE are single points on those structures. optB88-vdW is close kin to rev-vdW-DF2, so their agreement shows little. RPBE has no dispersion, so it binds large fragments too weakly, to the slab and to each other. A star marks what is adsorbed. Energies are electronic, with no zero-point energy unless they say so. PET-MAD ran with D3 dispersion. The slab is Al32Co32, with its lowest 32 atoms held, in a cell of 0.91 nm² by 25 Å, with a dipole correction. Its k-mesh is 2×2 shifted for structures and 3×3 shifted for energies, which are extrapolated from a Gaussian smearing of 0.2 eV. Each energy had a search for lower electronic states. rev-vdW-DF2's also tested for a magnet, and the other methods have spin only where it found one. In a bond or a structure the slab's atoms are marked (s) and the layer's (l), and z is from the slab's highest atom under the layer alone. Atoms count as bonded within 1.22 times the sum of their covalent radii plus 0.1 Å, and hollows of different stacking aren't told apart. Wavenumbers are with the slab held still, so by the reduced mass the stretch of a bond to one of its atoms is too low, by up to about half where that atom is much the lighter. The layer is held still too, so the stretch of a heavy atom's bond to one of its light atoms can be several times too low. The layer serves as the surface. Its atoms stay near their places in the lowest arrangement found in which all touch the slab, and none of the slab's moves by over about 1.8 Å. Each energy is taken against that layer alone. Whatever the equation names is added to the whole layer. Whether such a layer would form, or last at a process's temperature, isn't tested here.", "the_layer_alone_in_rev-vdW-DF2": {"copies_by_their_bonds": {"Al to 2 Al and 2 Co": 8, "Al to 2 Al": 3, "no bond to the slab": 2}, "contacts_of_bonding_length_between_copies": {"Al–Al": 30}}, "known_errors": ["Against 9 binding energies of H, O and small molecules on Ru, Rh and Ir, derived from measurements, the mean absolute error was 0.33 eV (29% of the mean size) in rev-vdW-DF2, 0.49 (43%) in r²SCAN+rVV10, 0.33 (29%) in optB88-vdW and 0.29 (25%) in RPBE. In rev-vdW-DF2, all of them were too strong. RPBE's error is mostly that of NH₃ and two alkanes, which it binds too weakly or not at all. In rev-vdW-DF2, 7 differences between them of over 0.2 eV (0.61 on average) were 25% off, and 100% had the right sign. So rev-vdW-DF2 missed our pass mark (0.2 eV and 25%, with differences under 50% off and 85% right in sign). Trends between faces are barely tested. No measured case had a halogen, a precursor or a large ligand, or was on Mo or a compound.", "That check is of clean faces. Among spectators only two values were checked, water's binding among O on Ru and CO's barrier to burning among O on Rh (with 0.44 of a layer, against the measured 0.5), and the mean absolute error was 0.18 eV (20% of the mean size) in rev-vdW-DF2, 0.33 (37%) in r²SCAN+rVV10, 0.18 (21%) in optB88-vdW and 0.27 (30%) in RPBE. These are too few for a pass.", "A lower arrangement may exist. A fragment that is no step's reactant has seldom had such a start.", "Of 161 random states and tops on covered faces, a search twice as long from another seed found one lower by over 0.1 eV for 29 (18%), by 1.12 eV at most, and only a higher one for 25. It found one for 1 of the 2 that had none.", "In 14 random cases with no spin in the narrower cells, VASP's r²SCAN+rVV10 gave the saddles' heights over their two ends within 0.008 eV of this program's on average (1.0% of their mean size), and 0.04 eV at worst."], "search": "The learned potential PET-MAD relaxed 32 starts, and then 16 changes to the lowest. Another learned potential relaxed the lowest again, with more starts. DFT relaxed 2 of the proposed structures.", "reaction": "CH3(g) → CH3*", "its_energy_eV": {"covered": {"rev-vdW-DF2": -2.7, "r²SCAN+rVV10": -2.61, "optB88-vdW": -2.7, "RPBE": -2.54, "range": "0.16 eV, 6% of their mean size (0.09 eV without RPBE)", "signs": "agree"}, "clean": {"rev-vdW-DF2": -2.3, "r²SCAN+rVV10": -2.32, "optB88-vdW": -2.18, "RPBE": -1.69}}, "rise_from_the_clean_face_eV": {"rev-vdW-DF2": -0.4, "r²SCAN+rVV10": -0.29, "optB88-vdW": -0.52, "RPBE": -0.85, "range": "0.56 eV, 109% of their mean size (0.23 eV without RPBE)", "signs": "agree"}, "in_rev-vdW-DF2": {"bonded": "C to 1 Al", "bonded_on_the_clean_face": "C to 1 Al and 2 Co", "bonds_to_the_slab_Å": {"C1–Al(l)": [1.97]}, "own_bonds_Å": {"C1–H2": 1.1, "C1–H3": 1.1, "C1–H4": 1.1}, "bader_charge_e": -0.71, "bader_charges_e": {"C1": -0.71, "H2": 0.0, "H3": 0.0, "H4": 0.0}, "work_function_eV": {"the_layer_alone": 4.09, "with_it": 4.35}, "structure_Å": "C1 0.00 0.00 5.60; H2 -0.91 -0.47 5.99; H3 0.05 1.03 5.99; H4 0.87 -0.56 5.99; Al(l) 0.00 0.00 3.62"}, "run_times": ["a search for a fragment's layers with the learned potential PET-MAD (84 atoms): 1,540 s on 16 vCPUs (AMD EPYC).", "anneals by molecular dynamics, and relaxations with a learned potential, and not DFT (77 atoms): 107 s on one shared H100.", "relaxations with a learned potential, and not DFT, 2 runs (77 to 81 atoms): 1 to 14 s each on one shared H100.", "rev-vdW-DF2 relaxation of a slab in our DFT code, 7 runs (77 to 81 atoms): 39 to 112 s each on 16 vCPUs (AMD EPYC).", "rev-vdW-DF2 single point on a slab in our DFT code, with a search for lower electronic states, 4 runs (77 to 81 atoms): 25 to 1,178 s each on 16 vCPUs (AMD EPYC, Intel Xeon).", "a search for a fragment's poses with the learned potential PET-MAD (81 atoms): 91 s on 16 vCPUs (AMD EPYC).", "r²SCAN+rVV10 single point on a slab in our DFT code, with a search for lower electronic states, 2 runs (77 to 81 atoms): 115 to 167 s each on 16 vCPUs (AMD EPYC, Intel Xeon).", "optB88-vdW single point on a slab in our DFT code, with a search for lower electronic states, 2 runs (77 to 81 atoms): 29 to 64 s each on 16 vCPUs (AMD EPYC).", "RPBE single point on a slab in our DFT code, with a search for lower electronic states, 2 runs (77 to 81 atoms): 24 to 29 s each on 16 vCPUs (AMD EPYC).", "rev-vdW-DF2 force constants of an adsorbate by finite differences in our DFT code (81 atoms): 263 s on 16 vCPUs (AMD EPYC)."]}